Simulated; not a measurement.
{"formula": "YMg2Co", "space_group": "P-1", "property": "altermagnetism and spin splitting", "method": {"name": "r²SCAN", "program": "dft", "known_error": "Its classing of a given order agreed with a second analysis for all 137 antiferromagnets in our tests, so it is as sure as the calculated order and structure."}, "notes": ["These values belong to the calculated collinear order, which may well not be the real one, and another order would have others.", "In the calculated order, spins are parallel out to 2.28 Å, and opposed in all of the Co–Co pairs at 3.26 Å and in half at 4.65 Å. The real crystal's pattern can be another.", "The remaining notes are on the crystal's structure and ground state.", "r²SCAN puts the magnetic metals Cr, Fe and Co too low in energy beside many of their compounds, so one that has been made can seem unstable, most of all where that element is among its competing phases.", "r²SCAN can give a metal moments that are too large, or that the real one lacks, and can choose the wrong order."], "caution": "The crystal's structure or ground state is in some doubt; see the notes after the results.", "structure": {"cell": {"a": 5.309, "b": 5.479, "c": 7.19, "alpha": 68.31, "beta": 78.93, "gamma": 61.78}, "sites": [["Y", "2i", 0.2423, 0.3129, 0.3433], ["Mg", "2i", 0.0854, 0.9299, 0.8113], ["Mg", "2i", 0.4065, 0.2813, 0.8425], ["Co", "2i", 0.2957, 0.7073, 0.4993]], "relaxed_in": "r²SCAN", "starting_structure": "a calculated one from the Alexandria database"}, "values": {"is_altermagnet": false, "largest_spin_moment_within_a_sphere_μB": 1.29}, "ground_state": {"method": "r²SCAN", "program": "dft", "energy_above_hull_meV_per_atom": 80, "magnetic_order": "antiferromagnetic"}, "notes_on_the_results": {"notes": ["It isn't an altermagnet, since a translation takes one spin's atoms to the other's, which makes the two spins' bands the same at every k-point. None of the orders that were searched is one.", "The remaining notes are on the crystal's structure and ground state.", "The crystal's relaxation began in space group C2/c with 8 atoms in the primitive cell, and didn't keep that symmetry.", "Against the structure on which the magnetic orders were first compared, the lowest one's relaxation strains the crystal by up to 1.2% and shifts atoms by up to 0.25 Å."]}}